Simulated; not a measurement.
{"formula": "TiMnCo2", "space_group": "Fm-3m", "property": "magnetic ground state among collinear orders", "method": {"name": "r²SCAN", "program": "dft", "known_error": "On metals of V to Ni other than oxides and halides in our tests, it told rightly whether a magnet has a net moment or is an antiferromagnet in 82 of 96, made strong magnets' net moments 14% too large on average, and gave moments to 13 of 22 that have no magnetic order."}, "notes": ["The moments are spins alone, and a site's is that within a sphere whose radius is about 0.4 of its atom's shortest bond.", "The polarisation is averaged over about 0.1 eV.", "Moments that are too large can reverse the polarisation's sign, as they do in iron.", "In our tests r²SCAN made most magnetic metals' net moments too large, a few by over half. A weak moment can be several times too large, and even a large one may not be real."], "caution": "Some of these results are doubtful; see the notes after them.", "values": {"magnetic_order": "ferrimagnetic", "kind_of_order_is_decided_in_this_method": true, "net_moment_μB_per_formula_unit": 5.01, "magnetisation_T": 1.17, "site_moments_μB": {"Ti": -0.63, "Mn": 3.35, "Co": 1.42}, "spin_polarisation_at_fermi_level_percent": 84, "list_of_orders": [{"order": "parallel spins on Mn and Co with Ti opposed", "energy_meV_per_magnetic_atom": 0}, {"order": "spins opposed in 1/4 of the Co–Mn pairs at 2.53 Å and 1/3 of the Co–Co pairs at 2.92 Å", "energy_meV_per_magnetic_atom": 132}, {"order": "spins opposed in 1/4 of the Co–Mn pairs at 2.53 Å and half of the Co–Co pairs at 2.92 Å", "energy_meV_per_magnetic_atom": 167}]}, "structure": {"cell": {"a": 5.848}, "sites": [["Ti", "4a", 0, 0, 0], ["Mn", "4b", 0.5, 0.5, 0.5], ["Co", "8c", 0.25, 0.25, 0.25]], "relaxed_in": "r²SCAN", "starting_structure": "a calculated one from the Open Quantum Materials Database"}, "ground_state": {"method": "r²SCAN", "program": "dft", "energy_above_hull_meV_per_atom": 0}, "notes_on_the_results": {"notes": ["By their coarse meshes of k-points, the list's energies can be several meV off.", "This is the lowest state found from nine collinear starts. The list's distances and energies, per Mn or Co atom, are from rougher runs with fewer k-points, on the structure relaxed from parallel spins. With the two compared states relaxed and with the full k-points, the best other state of short period whose large spins aren't parallel lies 163 meV per Mn or Co atom higher. An order that turns over less often, as with two layers up and two down, lies closer to parallel spins, at +132 meV per Mn or Co atom in the rougher runs, but isn't counted as the best other state. The list leaves out further states, from +204 up."]}}